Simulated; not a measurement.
{"formula": "Be2SeS", "space_group": "I-42d", "property": "surface energy and band edges", "of": {"face": "(1 0 3)", "terminations": ["half a plane of Be, with Se at 0.35 Å beneath it as cut", "half a plane of Be, with Se at 0.35 Å beneath it as cut"]}, "method": {"name": "r²SCAN on a slab, with HSE06 for the band edges that are marked so", "program": "dft", "known_error": "In our tests on ten faces, ionisation energies were on average 0.4 eV off in HSE06 and 0.8 in r²SCAN, and up to 1.1 and 1.7 too low (MgO), and seven faces' affinities 0.3 and 0.4 eV off on average, and up to 0.9 and 1.2; the surface energy is untested."}, "notes": ["The band edges are the crystal's own, and leave out the face's states in the gap, which either side may hold.", "The cut leaves half of one plane on each side, and a face that ends in a whole plane can have very different values.", "The cut breaks 6.6 Be–S (2.12 Å) and 6.6 Be–Se (2.22 Å) bonds per nm², for the two new faces together.", "The slab's two sides end in the same planes, but their atoms may lie differently, so its energy and stress are their means, and any pair of numbers has one for each.", "The slab is bare and stoichiometric. A learned potential (PET-OMat) chose its cut and starting positions, from which r²SCAN relaxed it, with its middle held. A reconstruction may have been missed.", "The remaining notes are on the crystal's structure and ground state.", "The gap in r²SCAN is typically 20 to 30% too narrow, by our tests."], "caution": "Some of these results are doubtful; see the notes after them.", "structure": {"cell": {"a": 5.015, "c": 10.022}, "sites": [["Be", "8d", 0.268, 0.25, 0.125], ["Se", "4a", 0, 0, 0], ["S", "4b", 0, 0, 0.5]], "relaxed_in": "r²SCAN", "starting_structure": "a calculated one from the Alexandria database", "slab": {"atoms": 96, "thickness_A": 16.7, "surface_cell": {"a": 9.38, "b": 10.03, "gamma": 74.5}}}, "values": {"mean_surface_energy_J_per_m2": 0.87, "ionisation_energy_eV": [6.49, 6.5], "electron_affinity_eV": [3.22, 3.23], "ionisation_energy_hse06_eV": [6.82, 6.82], "electron_affinity_hse06_eV": [3.12, 3.13], "empty_surface_states_below_conduction_bottom_eV": 0.1, "mean_tensile_surface_stress_averaged_over_directions_N_per_m": 0.5, "outer_atoms_move_out_from_slab_middle_A": [{"Be": -0.66}, {"Be": -0.66}]}, "ground_state": {"method": "r²SCAN", "program": "dft", "energy_above_hull_meV_per_atom": 10, "magnetic_order": "none"}, "notes_on_the_results": {"notes": ["Relaxing forms new Be–Be bonds of 2.26 Å.", "It moves Be atoms by up to 1.8 Å, so the values are of a face that has rearranged, and may no longer end as it was cut.", "Another cut of this face gives 0.91 J/m², as the mean of its two sides."]}, "run_times": {"this_property": ["The learned potential PET-OMat, first guess at the structure, which DFT may not use (8 atoms): 7 s on 4 vCPUs (AMD EPYC).", "The learned potential PET-OMat, screening and relaxations of candidate slabs, 4 runs (at most 128 atoms): from 29 s (1 face) to 4.7 min (13 faces) on 16 vCPUs (AMD EPYC), summing to 7.2 min.", "r²SCAN relaxation in a fixed cell, 8 runs (cell with vacuum): from 13 s (24 atoms, 9 k-points, 4 steps) to 61 s (72 atoms, 8 k-points, 4 steps) on 16 vCPUs (AMD EPYC), summing to 4.8 min.", "r²SCAN single point, 7 runs: from 9 s (8 atoms, 112 k-points) to 32 s (48 atoms, 3 k-points, cell with vacuum) on 4 vCPUs (AMD EPYC), summing to 2.2 min.", "r²SCAN single point, 16 runs: from 16 s (64 atoms, 4 k-points, cell with vacuum) to 4.0 min (96 atoms, 36 k-points, cell with vacuum) on 16 vCPUs (AMD EPYC), summing to 16 min.", "r²SCAN single point with band energies, 4 runs (cell with vacuum): from 47 s (40 atoms, 16 k-points, bands at 20 k-points) to 2.2 min (96 atoms, 6 k-points, bands at 14 k-points) on 16 vCPUs (AMD EPYC), summing to 5.9 min.", "r²SCAN single point with band energies (8 atoms, 75 k-points, bands at 1 k-point): 7 s on 4 vCPUs (AMD EPYC).", "HSE06 single point with band energies (8 atoms, 75 k-points, bands at 1 k-point): 14 s on 16 vCPUs (AMD EPYC).", "HSE06 single point, 4 runs (cell with vacuum): from 60 s (24 atoms, 4 k-points) to 11 min (64 atoms, 4 k-points) on 16 vCPUs (AMD EPYC), summing to 30 min.", "Together these used 17 vCPU-hours.", "These runs were for 5 cuts of its faces together."]}}